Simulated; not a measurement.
{"formula": "MgCdSe2", "space_group": "P3m1", "property": "point defect", "of": {"defect": "Cd on Se's site", "site": ["Se", "1a", 0, 0, 0.6285]}, "method": {"name": "r²SCAN+rVV10 supercell at one k-point, searched from several starting structures in PBEsol, corrected for its size, and set against HSE06's band edges", "program": "VASP 6.6.1, with our DFT code for the band edges and the permittivity, and pydefect 0.10.1 for the correction"}, "notes": ["Charges from +2 to −4 were calculated, in a supercell of 48 atoms whose images lie 11.0 Å apart. There, at one mean-value k-point, away from Γ, VASP relaxed 21 defect structures with PBEsol, and then, with r²SCAN+rVV10, the best at each charge that the defect held. A relaxation stops, often at its first step in the second functional, once it is predicted to gain under 4 meV more in the first or 8 meV in the second, and that gain is counted. One that runs out of steps may have up to 50 meV left. The size correction (after Kumagai and Oba) uses a static permittivity of 7.8 to 8.2 by axis. Of two sites it is on the one that is lowest at a charge of −4, by 1.25 eV in PBEsol. Its other charges were started only there, and on another site its levels may differ.", "The remaining notes are on the crystal's structure and ground state.", "The gap in r²SCAN+rVV10 is typically 20 to 30% too narrow, by our tests."], "caution": "Some of these results are doubtful; see the notes after them.", "values": {"host_band_gap_eV": 2.36, "stable_charges": [2, 1, 0], "transition_levels": [{"charges": "+2/+1", "above_valence_band_eV": 1.56, "below_conduction_band_eV": 0.8}, {"charges": "+1/0", "above_valence_band_eV": 1.72, "below_conduction_band_eV": 0.64}], "formation_energy_with_fermi_level_at_valence_band_top_eV": {"+2": -0.76, "+1": 0.8, "0": 2.52, "-1": 5.22, "-2": 8.05}, "formation_energy_with_fermi_level_in_mid_gap_eV": 1.6, "growth_for_these_energies": {"favours_the_defect": "most", "chemical_potentials_from_elements_at_0_K_eV": {"Cd": 0.0, "Se": -1.45}, "in_equilibrium_with": ["the phases into which the crystal would decompose, in its place", "elemental Cd", "solid CdSe from the Materials Project"]}, "opposite_growth": {"chemical_potentials_from_elements_at_0_K_eV": {"Cd": -1.39, "Se": -0.07}, "in_equilibrium_with": ["the phases into which the crystal would decompose, in its place", "solid CdSe from the Materials Project", "solid MgSe from the Materials Project", "solid MgSe₂ from the Materials Project"], "adds_to_formation_energy_eV": 2.77}, "unpaired_electrons": {"+2": 0, "+1": 1, "0": 0}, "capture_of_a_carrier": {"charge_before": 1, "captures": "hole", "zero_phonon_line_eV": 1.56, "relaxation_energy_eV": 0.53, "mean_phonon_energy_meV": 14, "huang_rhys_factor": 38.2, "classical_barrier_to_nonradiative_capture_eV": 0.5, "emission_peak_if_radiative_eV": 1.03, "emission_width_at_300_K_eV": 0.39}}, "structure": {"cell": {"a": 4.262, "c": 6.922}, "sites": [["Mg", "1a", 0, 0, 0], ["Cd", "1b", "1/3", "2/3", 0.4932], ["Se", "1a", 0, 0, 0.6285], ["Se", "1b", "1/3", "2/3", 0.1111]], "relaxed_in": "r²SCAN+rVV10", "starting_structure": "a calculated one from the Open Quantum Materials Database"}, "ground_state": {"method": "r²SCAN+rVV10", "program": "our DFT code", "energy_above_hull_meV_per_atom": 13, "magnetic_order": "none"}, "notes_on_the_results": {"notes": ["Aligned by the mean electrostatic potential, HSE06's valence-band top lies 0.30 eV below r²SCAN+rVV10's, and its conduction-band bottom 0.18 eV above r²SCAN+rVV10's, whose gap is 1.88 eV with the supercell's settings. Unless it is said below, a deep level stays put while those edges move, so its depth changes by that edge's shift.", "No negative state was found to be stable in the gap (though the crossing (0/−1) lies only 0.33 eV inside the conduction band).", "At a charge of 0, it has 3 Cd at 2.74 to 3.11 Å and 1 Mg at 3.23 Å, where Se had 1 Mg at 2.57 Å and 3 Cd at 2.63 Å, and lies 1.0 Å off the site, and one Mg atom has moved 1.5 Å away from the defect's site. At a charge of +1, with one unpaired electron and 46% of the atoms' spin on three Cd, it has 3 Cd at 2.88 to 3.05 Å, 1 Se at 3.13 Å and 1 Mg at 3.24 Å, where Se had 1 Mg at 2.57 Å and 3 Cd at 2.63 Å, and lies 1.0 Å off the site, and one Mg atom has moved 1.5 Å away from the defect's site. At a charge of +2, it has 2 Cd at 2.93 Å, 1 Mg at 3.23 Å and 2 Se at 3.24 Å, where Se had 1 Mg at 2.57 Å and 3 Cd at 2.63 Å (of which 1 Cd is now 3.86 Å away), and lies 1.0 Å off the site, and one Mg atom has moved 1.5 Å away from the defect's site.", "These energies put the crystal 13 meV per atom above its competing phases of other formulas, which is within the functional's error, so it is taken as level with them, which narrows the chemical potentials' range or fixes them.", "At a charge of +1 the defect can capture a hole from the valence-band top, which frees 1.56 eV. The atoms then move, by 14.0 amu^½ Å in mass-weighted distance, and give 0.53 eV to phonons, so the emission peaks at 1.03 eV. Of that relaxation, 0.12 eV is the correction for the cell's size, mostly for the ions' polarisation beyond it. The motion and its forces are only those within the cell. By the forces that set off that motion, the phonons' mean energy is 14 meV, and so the Huang–Rhys factor is 38. That makes the band 0.20 eV wide at half its height in the cold, and 0.39 eV at 300 K. The two states' parabolas cross 0.50 eV up, which is the classical barrier to capture without light. Any error in HSE06's gap passes into these energies. Stiff modes rule the phonons' mean energy, so the Huang–Rhys factor is a lower bound. In our tests in GaN, this method's emission peaks were 0.15 to 0.9 eV too low.", "With the Fermi level at the valence-band top, the formation energy is 11.92 eV at a charge of −3. By these runs that charge is never stable, and in a larger cell the defect may not keep it.", "With the Fermi level less than 0.38 eV above the valence-band top its energy is below zero, so it would form until it had pushed the Fermi level back.", "The charge +1 is stable by only 0.08 eV, which is within this method's error, so it may not be stable at all. Only the nearest neighbours are listed, so longer bonds may be left out."], "on_the_method": {"known_error": "This sort of defect wasn't checked systematically, but donors' levels deeper than 0.1 eV were 0.4 eV from measured ones on average, and anion vacancies' 0.6 eV; formation energies were 0.5 eV off for Schottky and Frenkel pairs, nearly all in halides, and a like calculation of neutral oxygen vacancies was 0.8 eV off."}}, "run_times": {"this_property": ["Our DFT code, r²SCAN single point, 2 runs (4 atoms): 7 s (108 k-points) and 9 s (450 k-points) on 4 vCPUs (AMD EPYC).", "Our DFT code, r²SCAN single point with band energies, 2 runs (4 atoms, 108 k-points): 6 s (bands at 3 k-points) and 8 s (bands at 69 k-points) on 4 vCPUs (AMD EPYC).", "Our DFT code, HSE06 single point (4 atoms, 108 k-points): 12 s on 16 vCPUs (Intel Xeon).", "Our DFT code, r²SCAN single point with band energies (4 atoms, 240 k-points, bands at 4 k-points): 10 s on 4 vCPUs (Intel Xeon).", "Our DFT code, r²SCAN DFPT Γ-point phonons, permittivity and Born charges with their ground state (4 atoms, 196 k-points, further k-points of its own for the field's response): 58 s on 4 vCPUs (Intel Xeon).", "pydefect, finite-size charge corrections, 25 runs: 2 to 4 s each on 4 vCPUs, summing to 54 s.", "Its runs, timed or not, include those on the perfect crystal, and any on an element, but not those behind its hull of competing phases."]}}